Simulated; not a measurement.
{"formula": "MgCd2ZnTe4", "space_group": "I-4", "property": "point defect", "of": {"defect": "N on Te's site"}, "method": {"name": "HSE06 supercell at one k-point, with the atoms held where r²SCAN+rVV10 left them after a search in PBEsol, and corrected for its size", "program": "VASP 6.6.1, with our DFT code for the band gap and the permittivities, and pydefect 0.10.1 for the correction", "known_error": "Only two deep acceptors' levels were checked, which were 0.06 and 0.13 eV deeper than measured."}, "notes": ["Charges from +1 to −1 were calculated, in a supercell of 48 atoms whose images lie 11.9 Å apart. There, at one mean-value k-point, away from Γ, VASP relaxed eight defect structures with PBEsol, and then, with r²SCAN+rVV10, the best at each charge that the defect held. A relaxation stops, often at its first step in the second functional, once it is predicted to gain under 4 meV more in the first or 8 meV in the second, and that gain is counted. One that runs out of steps may have up to 50 meV left. The size correction (after Kumagai and Oba) uses a static permittivity of 9.5 to 9.6 by axis.", "Only the nearest neighbours are listed, so longer bonds may be left out.", "The remaining notes are on the crystal's structure and ground state.", "The gap in r²SCAN+rVV10 is typically 20 to 30% too narrow, by our tests.", "With spin–orbit coupling a gap in r²SCAN+rVV10 is usually too narrow, so it needn't be nearer the real one than the gap without."], "values": {"host_band_gap_eV": 2.14, "stable_charges": [1, -1], "further_charges_may_be_stable": true, "transition_levels": [{"charges": "+1/-1", "above_valence_band_eV": 0.17, "below_conduction_band_eV": 1.97}]}, "structure": {"cell": {"a": 6.387, "c": 12.766}, "sites": [["Mg", "2a", 0, 0, 0], ["Cd", "2b", 0, 0, 0.5], ["Cd", "2c", 0, 0.5, 0.25], ["Zn", "2d", 0, 0.5, 0.75], ["Te", "8g", 0.2345, 0.2593, 0.8711]], "relaxed_in": "r²SCAN+rVV10", "starting_structure": "a calculated one from the Open Quantum Materials Database"}, "ground_state": {"method": "r²SCAN+rVV10", "program": "our DFT code", "energy_above_hull_meV_per_atom": 8, "magnetic_order": "none"}, "notes_on_the_results": {"notes": ["VASP then ran HSE06 on four of the defect's structures and on the perfect cell, with the atoms held. Those are the states that were stable in r²SCAN or might become so, and the hybrid hasn't tested any other charge. The valence-band top is the perfect cell's highest level, moved by r²SCAN's step from its k-point to the true top, and the gap of 2.1 eV is HSE06's by our DFT code. These values leave out spin–orbit coupling, which narrows the ground state's gap by 0.26 eV.", "As the Fermi level rises through the gap, the defect's charge goes from +1 to −1. (+1/−1) lies 0.17 eV above the valence-band top and 1.97 eV below the conduction-band bottom. It takes more than one electron at once, but there the charge 0 lies 0.04 eV higher, so near that a negative U isn't shown.", "Counting from the valence-band top, the study from r²SCAN+rVV10's energies, in the same gap, has (0/−1) shallow, about 0.1 eV from the valence-band top by a hydrogen-like model.", "At a charge of −1, it has 1 Zn at 1.95 Å, 1 Mg at 2.03 Å and 2 Cd at 2.23 Å, where Te had 1 Zn at 2.64 Å, 1 Mg at 2.77 Å and 2 Cd at 2.82 Å, and one Zn atom has moved 0.7 Å towards the defect's site. At a charge of +1, it has 1 Zn at 1.99 Å, 1 Mg at 2.08 Å, 1 Te at 2.19 Å and 1 Cd at 2.28 Å, where Te had 1 Zn at 2.64 Å, 1 Mg at 2.77 Å and 2 Cd at 2.82 Å (of which 1 Cd is now 4.79 Å away), and lies 1.3 Å off the site, and one Te atom has moved 1.0 Å towards the defect's site."]}, "run_times": {"this_property": ["Our DFT code, r²SCAN single point, 2 runs (8 atoms): 14 s (128 k-points) and 20 s (32 k-points) on 4 vCPUs.", "Our DFT code, r²SCAN single point with band energies (8 atoms, 32 k-points, bands at 49 k-points): 5 s on 16 vCPUs (AMD EPYC).", "Our DFT code, r²SCAN single point with band energies, 2 runs (8 atoms): 6 s (75 k-points, bands at 4 k-points) and 12 s (32 k-points, bands at 13 k-points) on 4 vCPUs.", "Our DFT code, HSE06 single point with band energies (8 atoms, 32 k-points, bands at 1 k-point): 43 s on 16 vCPUs (Intel Xeon).", "Our DFT code, r²SCAN DFPT Γ-point phonons, permittivity and Born charges with their ground state (8 atoms, 75 k-points, 7×7×7 k-mesh for the density and further k-points of its own for the field's response): 3.4 min on 4 vCPUs (Intel Xeon 6975P-C).", "pydefect, finite-size charge corrections, 12 runs: 2 to 4 s each on 4 vCPUs, summing to 28 s.", "Its runs, timed or not, include those on the perfect crystal, and the semilocal search for the defect's structures."]}}